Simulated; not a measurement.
{"formula": "BaMnCl4", "space_group": "I4_1/amd", "property": "magnetic ordering temperature, exchange couplings and magnons", "method": {"name": "r²SCAN+U+rVV10 (U = 1.7 eV on Mn) fit to collinear orders' energies, with a classical Monte Carlo", "program": "The DFT code and UppASD 6.0.2", "known_error": "On oxides and fluorides with a U it was mostly too low, and came within a quarter of the measured ordering temperature for 7 of 9 in our first test but only 1 of 11 in a second, where it gave 0.1 to 2 times the measured one, and it was far too high for a ferromagnetic iodide."}, "notes": ["The couplings are from the energies of collinear orders, with the relaxed crystal held. 11 runs were made, in cells of up to 24 atoms. The k-meshes have 16 to 27 points.", "The magnons are from linear spin-wave theory without anisotropy.", "The Curie–Weiss temperature is much rougher than an ordering temperature, and can have the wrong sign where couplings compete.", "A coupling's neighbours are the number of such pairs that an atom of its first site has, on average.", "With the same couplings, quantum spins S would have mean-field and Curie–Weiss temperatures (S + 1)/S times as large as these classical ones.", "With a U the couplings and magnons may still be too strong. Classical spins order too low, which can hide that in the temperature.", "The remaining notes are on the crystal's structure and ground state.", "In our tests on five chlorides and bromides, the gap in r²SCAN with a U was up to 1.5 eV too narrow.", "r²SCAN+U+rVV10 can choose the wrong magnetic order, or give one to a crystal that really has none."], "caution": "Some of these results are doubtful; see the notes after them.", "structure": {"origin_choice": 2, "cell": {"a": 9.647, "c": 8.461}, "sites": [["Ba", "4a", 0, 0.75, 0.125], ["Mn", "4b", 0, 0.25, 0.375], ["Cl", "16h", 0, 0.0657, 0.1914]], "relaxed_in": "r²SCAN+U+rVV10 (U = 1.7 eV on Mn)", "starting_structure": "a calculated one from the Alexandria database"}, "values": {"neel_temperature_K": 2.5, "mean_field_temperature_K": 3.3, "curie_weiss_temperature_K": -3.3, "model_keeps_the_order": true, "magnon_bandwidth_meV": 0.34, "fastest_magnon_speed_km_per_s": 0.29, "slowest_magnon_speed_km_per_s": 0.17, "mean_spins_with_what_they_induce_μB": {"Mn": 5.0}, "chief_couplings": [{"pair": "Mn–Mn", "distance_Å": 5.27, "neighbours": 4, "spins": "opposed", "J_meV": -0.04}, {"pair": "Mn–Mn", "distance_Å": 7.97, "neighbours": 4, "spins": "opposed", "J_meV": -0.17}]}, "ground_state": {"method": "r²SCAN+U+rVV10", "program": "dft", "energy_above_hull_meV_per_atom": 79, "magnetic_order": "antiferromagnetic"}, "notes_on_the_results": {"notes": ["They are fitted to E = −Σ J e·e over pairs of unit vectors, so a positive J favours parallel spins. There are 4 couplings, out to 8.5 Å, which take in those of longer bonds. Of the couplings, 2 are too small to tell from none, and taken as none. The fit misses the energies by 0.04 meV per spin, where those energies span 0.85 meV per spin. So large a misfit could hide weak couplings that matter, so the results are rough.", "All of one atom's couplings add up to: Mn +0.84 meV. In such a sum each counts as positive where it favours this order. In the model, parallel spins lie 0.84 meV per spin above this order, with the structure held.", "In the model this order is stable against every small turn, so no spiral, canting or other order lies lower."]}, "run_times": {"this_property": ["r²SCAN+U+rVV10 single point, 2 runs (12 atoms, 3×3×3 k-mesh, spin-polarised): 14 to 19 s each on 4 vCPUs (Intel Xeon).", "r²SCAN+U+rVV10 single point, 9 runs (24 atoms, spin-polarised): from 11 s to 30 s (both of those: 16 k-points) on 16 vCPUs (Intel Xeon), summing to 2.5 min.", "UppASD, classical Heisenberg Monte Carlo temperature scan with the model's ground state and spin waves (2 spins and 8 couplings per cell, supercells of some thousands of spins): 14 s on 16 vCPUs (AMD EPYC).", "Together these used 45 vCPU-minutes."]}}